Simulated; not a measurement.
{"formula": "LaTa7O19", "space_group": "P-6c2", "property": "surface energy and band edges", "of": {"face": "(1 0 -1 4)", "terminations": ["O, with O at 0.10 Å and Ta at 0.34 Å beneath it as cut", "O, with O at 0.35 Å and Ta at 0.45 Å beneath it as cut"]}, "method": {"name": "r²SCAN on a slab", "program": "dft"}, "notes": ["The cut parts a slightly buckled plane of atoms, and a face that ends in the whole plane can have very different values.", "The cut breaks 14.1 Ta–O (1.91 to 2.47 Å) and 2.2 La–O (2.47 to 2.66 Å) bonds per nm², for the two new faces together.", "The slab's two sides differ, so its energy and stress are their means, and any pair of numbers is in the order of the terminations.", "The slab is bare and stoichiometric. A learned potential (PET-OMat) chose its cut.", "The values leave out spin–orbit coupling.", "The remaining notes are on the crystal's structure and ground state.", "In a wide-gap oxide of Ti, V, Nb, Ta, Mo or W, the gap in r²SCAN is typically 0 to 15% below the measured edge of absorption, by our tests.", "With spin–orbit coupling a gap in r²SCAN is usually too narrow, so it needn't be nearer the real one than the gap without."], "caution": "Some of these results are doubtful; see the notes after them.", "structure": {"cell": {"a": 6.243, "c": 20.029}, "sites": [["La", "2a", 0, 0, 0], ["Ta", "2c", "1/3", "2/3", 0], ["Ta", "12l", 0.0265, 0.3351, 0.1563], ["O", "4g", 0, 0, 0.1327], ["O", "4h", "1/3", "2/3", 0.1681], ["O", "6k", 0.0425, 0.2905, 0.25], ["O", "12l", 0.0977, 0.3888, 0.0575], ["O", "12l", 0.4206, 0.0877, 0.6538]], "relaxed_in": "r²SCAN", "starting_structure": "a calculated one from the Materials Project", "slab": {"atoms": 270, "thickness_A": 18.4, "surface_cell": {"a": 6.24, "b": 29.48, "gamma": 90.0}}}, "values": {"mean_surface_energy_J_per_m2": null, "ionisation_energy_eV": null, "electron_affinity_eV": null}, "ground_state": {"method": "r²SCAN", "program": "dft", "energy_above_hull_meV_per_atom": 0, "magnetic_order": "none"}, "notes_on_the_results": {"notes": ["As cut, the slab has an electric field inside, from a polar cut or from charge that passes between its sides, and it wasn't relaxed. Another termination of this face needn't have one. Such a field tilts a slab's levels, and makes its energy depend on its thickness. So its figures are unreliable, and none is given as a value.", "The remaining notes are on the crystal's structure and ground state.", "The ground state's band edges weren't searched for again with spin–orbit coupling, so its gap with that may be too wide."], "on_the_method": {"known_error": "None applies, since it gives no value."}}, "run_times": {"this_property": ["The learned potential PET-OMat, first guess at the structure, which DFT may not use (54 atoms): 13 s on 4 vCPUs (AMD EPYC).", "The learned potential PET-OMat, screening and relaxations of candidate slabs, 10 runs: from 9 s (at most 128 atoms) to 6.4 min (at most 200 atoms, 1 face) on 16 vCPUs, summing to 38 min.", "r²SCAN single point, 16 runs: from 32 s (108 atoms, 4 k-points, cell with vacuum) to 11 min (162 atoms, 27 k-points, cell with vacuum) on 16 vCPUs (AMD EPYC), summing to 70 min.", "r²SCAN single point, 5 runs (54 atoms): from 68 s (20 k-points) to 84 s (28 k-points) on 4 vCPUs (AMD EPYC), summing to 6.3 min.", "r²SCAN single point, 3 runs (270 atoms, cell with vacuum): from 11 min (18 k-points) to 35 min (27 k-points) on 32 vCPUs, summing to 58 min.", "r²SCAN relaxation in a fixed cell, 2 runs (6 k-points, cell with vacuum): 88 s (108 atoms, 8 steps) and 7.1 min (216 atoms, 9 steps) on 16 vCPUs (AMD EPYC).", "r²SCAN single point with band energies (216 atoms, 8 k-points, bands at 17 k-points, cell with vacuum): 9.5 min on 16 vCPUs (AMD EPYC).", "r²SCAN single point with band energies, 2 runs (54 atoms, bands at 1 k-point): 26 s (9 k-points) and 28 s (16 k-points) on 4 vCPUs (AMD EPYC).", "HSE06 single point with band energies (54 atoms, 9 k-points, bands at 1 k-point): 59 s on 16 vCPUs (AMD EPYC).", "HSE06 single point (108 atoms, 4 k-points, cell with vacuum): 42 min on 32 vCPUs (AMD EPYC).", "Together these used 88 vCPU-hours.", "These runs were for 6 cuts of its faces together."]}}